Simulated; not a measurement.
{"formula": "MgTa2O6", "space_group": "P321", "property": "large polarons", "method": {"name": "r²SCAN, by Fröhlich's model and Feynman's solution of it, from the band masses, the Born charges and the vibrations at Γ", "program": "dft", "known_error": "In our tests on six simple semiconductors and halides, the electrons' coupling lay within 20% of the value that follows from measurements in five (listed by Devreese, arXiv:cond-mat/0004497) and was half of it in CuCl (whose measured phonon we took from memory), and holes, edges of d or f bands and compounds of Pb, Bi or Po weren't tested."}, "notes": ["Spin–orbit coupling is left out. Where an edge is made of the levels of Ta, other than s levels, it can change that carrier's mass severalfold, and the other values change with the mass.", "Masses are in electron masses, at the polar phonons' energy from each band edge, and α is the Fröhlich coupling. The model leaves out short-range forces, which can trap a carrier whatever its α.", "Here k is in the reciprocal vectors of the cell that is given.", "The remaining notes are on the crystal's structure and ground state.", "In a wide-gap oxide of Ti, V, Nb, Ta, Mo or W, the gap in r²SCAN is typically 0 to 15% below the measured edge of absorption, by our tests."], "structure": {"cell": {"a": 8.681, "c": 4.549}, "sites": [["Mg", "1a", 0, 0, 0], ["Mg", "2d", "1/3", "2/3", 0.4937], ["Ta", "3e", 0.636, 0, 0], ["Ta", "3f", 0.301, 0, 0.5], ["O", "6g", 0.1017, 0.5414, 0.7379], ["O", "6g", 0.1095, 0.8793, 0.7647], ["O", "6g", 0.2109, 0.779, 0.2584]], "relaxed_in": "r²SCAN", "starting_structure": "a calculated one from the Alexandria database"}, "values": {"electron_frohlich_coupling": 4.36, "electron_polaron_binding_meV": 388, "electron_polaron_mass_m_e": null, "hole_frohlich_coupling": null, "hole_polaron_binding_meV": null, "hole_polaron_mass_m_e": null, "mean_longitudinal_polar_phonon_meV": 83}, "ground_state": {"method": "r²SCAN", "program": "dft", "energy_above_hull_meV_per_atom": 20, "magnetic_order": "none"}, "notes_on_the_results": {"notes": ["ε∞ is 4.79 and ε₀ is 34.1, and 1/ε∞ − 1/ε₀, as a mean over directions, is 0.177. The longitudinal polar modes that screen most lie between 48 and 103 meV.", "Electrons, at K: the conductivity mass is 2.5, and α uses ⟨√m⟩² = 3.7. Summed over the polar modes, α is 4.36, and with a mean phonon of 84 meV the length √(ħ/2mω) is 3.5 Å. The polaron is bound by 388 meV, and its mass is 13. With the band's anisotropy, the coupling adds to the polaron's mass, to first order, as α = 6.66 would in a round band. By direction and band, the masses run from about 0.90 to 11 or more, so one mass stands for them only roughly. The polaron's mass counts as no value, since at so strong a coupling it rises steeply with any error in α, and the carrier may trap itself.", "Holes, at a point near k = (0.02, 0, 0.43): the conductivity mass is 4.6, and α uses ⟨√m⟩² = 5.3. Summed over the polar modes, α is 5.27, and with a mean phonon of 83 meV the length √(ħ/2mω) is 3.0 Å. The polaron is bound by 475 meV, and its mass is 23. With the band's anisotropy, the coupling adds to the polaron's mass, to first order, as α = 5.76 would in a round band. By direction and band, the masses run from about 2.8 to 10 or more, so one mass stands for them only roughly. The polaron's binding and mass are unsure, and α is rough, since the length is too short for a model that treats the crystal as a continuum. Many carriers would lie further from the edge than the band was followed, so the conductivity mass and the polaron's mass are rough. None of these numbers for the holes counts as a value, since in r²SCAN another valley at a point near k = (0, 0.45, 0.03), or a flat stretch of the band, lies within 0.05 eV of their edge, and the model leaves that out.", "Each band within 0.12 eV of an edge is calculated out to 0.4 Å⁻¹ from it, and interpolated smoothly between the calculated directions. The conductivity mass is from the carriers' mean squared speed in those bands, by Boltzmann's weights. Their kT is set to two fifths of the phonons' energy, so that a parabolic band's current would be carried at that energy.", "For the coupling and the range of masses, a band is taken as a parabola in each direction, which understates α and the polaron's mass where it flattens further out. Where it doesn't reach the phonons' energy, the parabola is fitted where it comes nearest to that, and is rough. In the coupling, a split-off band counts by its Boltzmann factor at 300 K, or is left out if it's over 0.04 eV away and flat in some direction. A polaron's mass is the conductivity mass times the factor that Feynman's whole solution gives for the ellipsoid that best fits its band.", "The remaining notes are on the crystal's structure and ground state.", "The crystal lies 20 meV per atom above another structure of this formula, one built by analogy with a form of CdTa₂O₆, in space group Pbcn.", "Another structure of this formula, a measured one (COD 2002433) in space group P4_2/mnm, lies 14 meV per atom below the crystal."]}, "run_times": {"this_property": ["r²SCAN DFPT Γ-point phonons, permittivity and Born charges with their ground state (27 atoms, 36 k-points, further k-points of its own for the field's response): 73 s on 16 vCPUs (AMD EPYC).", "r²SCAN single point with band energies, 4 runs (27 atoms, 36 k-points): from 9 s (bands at 34 k-points) to 51 s (bands at 197 k-points) on 16 vCPUs (AMD EPYC), summing to 94 s.", "r²SCAN single point with band energies, 3 runs (27 atoms, 36 k-points, bands at 1 k-point): 14 to 18 s each on 4 vCPUs (AMD EPYC), summing to 49 s.", "Together these used 48 vCPU-minutes."]}}